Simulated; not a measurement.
{"reaction": "Ti(NEt2)4 + H2S → Ti(NEt2)3(SH) + HNEt2", "what": "Exchange of NEt2 in tetrakis(diethylamido)titanium with H2S, in the gas", "ligands": {"NEt2": "diethylamido", "SH": "sulfanyl"}, "about": "Each species is calculated as one uncharged molecule in vacuum, in its lowest form found, whatever its form in a real solid, liquid or vapour. Molecules are chosen to fill series, and some have never been made.", "series": ["Exchange of NEt2 in M(NEt2)4 with H2S, in the gas", "Exchange of X in TiX4 with H2S, in the gas", "Exchange of NEt2 in Ti(NEt2)4 with a co-reactant, in the gas"], "method": {"program": "The DFT code, in Gaussian basis sets, with all electrons and scalar relativity (X2C).", "structures": "Shapes, conformers and spins were searched with the learned potential OrbMol-v2. The lowest few of each spin were then relaxed in PBE0-D3(BJ), which also gave the harmonic vibrations. That used x2c-TZVPPall on C and H, and the energies' basis on other atoms.", "energies": "Single points on those structures, each with a search for lower electronic states, in x2c-TZVPPall (quadruple zeta from K on) with added diffuse functions, and with no counterpoise correction. Open shells are unrestricted, and so is a singlet where that lowers it. Each species has the spin that is lowest in ωB97M-V, which is the main method. ωB97M(2) is a double hybrid.", "thermal_terms": "An ideal gas at 1 bar, of rigid rotors with PBE0-D3(BJ)'s unscaled harmonic vibrations. The entropy of modes under about 100 cm⁻¹ is damped by Grimme's formula. Only one conformer counts, so entropies and free energies of floppy molecules are rough. All the methods share these terms, and the spin–orbit shift.", "charges_and_bond_orders": "Intrinsic charges and spin populations come from the DFT code's own form of intrinsic atomic orbitals, and bond orders are Wiberg–Mayer indices in similar orbitals.", "spin_orbit_coupling": "Only degenerate radicals' first-order lowering is counted, from their PBE0 orbitals, or for a free atom from the DFT code's built-in PBE atom."}, "check_against_measurements": "This reaction counts as unchecked, as the check had too few cases like it. On 30 measured exchange enthalpies (nearly all the mean, per ligand, of replacing all of a centre's halides, methyls or hydrides with HF or water), ωB97M-V is off by a mean of 5 kJ/mol (11%), and passes the marks that were set beforehand.", "check_of_the_search": "Of 139 random reactions that were searched again, with 2.5 times the effort and other random starts, 0 of 263 species and 2 of 32 saddles came out over 4 kJ/mol lower. The largest fall in a barrier was 41 kJ/mol (13%). The reaction enthalpies moved by a mean of 0.1 kJ/mol (0.04%). That leaves out 1 whose repeat hadn't ended.", "products_less_reactants": {"enthalpy_at_298_K_kJ_per_mol": {"ωB97M-V": -46.1, "PBE0-D3(BJ)": -52.9, "r²SCAN-D4": -53.2, "ωB97M(2)": -53.0}, "agreement": "The 4 values agree on its sign. They span 7 kJ/mol, or 15% of ωB97M-V's.", "its_parts_kJ_per_mol": {"ωB97M-V electronic energy": -56.4, "spin–orbit shift": 0.0, "PBE0-D3(BJ) zero-point energy": 13.0, "heating to 298 K": -2.7}, "PBE0-D3(BJ)_entropy_at_298_K_J_per_mol_K": 39, "ωB97M-V_Gibbs_energy_at_1_bar_kJ_per_mol": {"298 K": -58, "500 K": -67, "700 K": -76}, "D3(BJ)_dispersion's_part_of_PBE0's_value_kJ_per_mol": 22.9}, "barrier": {"path": "One step, in the reactant's spin, in which one molecule of the co-reactant binds to the centre, and passes a hydrogen to the leaving ligand's donor atom. No other mechanism was searched, and one may be faster. Any complex of the two reactants isn't calculated here. Where a Lewis acid meets a base such as NH3 or H2O, the barrier from their complex can be higher by 100 kJ/mol or more.", "search": "It's the lowest found in 48 tries with the learned potential OrbMol-v2, refined in PBE0-D3(BJ). Only the potential's own saddle, which lies close by, was followed downhill to both sides.", "check_against_measurements": "This kind of step is unchecked, as the check had no such case. A check on 9 measured activation energies (of β-hydride elimination from alkyls of B, Al and Ga, and of the decay of SiH4, Si2H6 and GeH4) missed its marks, as only 5 gave a saddle in PBE0. With ωB97M-V added for such saddles, 9 of the same cases give one, and ωB97M-V is off by a mean of 10 kJ/mol (6.3%), and most on Si2H6, whose saddle lies under its products. Its changes between like molecules are 83% off, and too few are clear for a verdict.", "from_the_separate_reactants_to_the_saddle_without_tunnelling": {"enthalpy_at_298_K_kJ_per_mol": {"ωB97M-V": 5.9, "PBE0-D3(BJ)": -9.5, "r²SCAN-D4": -12.0, "ωB97M(2)": 3.4}, "agreement": "The 4 values disagree on its sign. They span 18 kJ/mol, or 304% of ωB97M-V's.", "its_parts_kJ_per_mol": {"ωB97M-V electronic energy": 5.9, "spin–orbit shift": 0.0, "PBE0-D3(BJ) zero-point energy": 4.3, "heating to 298 K": -4.3}, "PBE0-D3(BJ)_entropy_at_298_K_J_per_mol_K": -171, "ωB97M-V_Gibbs_energy_at_1_bar_kJ_per_mol": {"298 K": 57, "500 K": 91, "700 K": 124}, "D3(BJ)_dispersion's_part_of_PBE0's_value_kJ_per_mol": -24.6}, "saddle_in_PBE0-D3(BJ)": {"imaginary_wavenumber_cm⁻¹": 896, "breaking": [{"bond": "S–H", "length_Å": 1.603, "order": 0.55}, {"bond": "Ti–N", "length_Å": 2.043, "order": 0.59}], "forming": [{"bond": "N–H", "length_Å": 1.365, "order": 0.38}, {"bond": "Ti–S", "length_Å": 3.814, "order": 0.03}], "moving_hydrogen's_intrinsic_charge_e": 0.18, "centre's_intrinsic_charge_e": 1.32, "atoms_Å": "Ti 0.000 0.000 0.000; C 2.204 -1.118 3.202; C 1.018 -0.340 2.654; N 0.322 -0.997 1.559; C -0.161 -2.336 1.839; C -1.136 -2.426 3.001; H 1.885 -2.035 3.699; H 2.905 -1.391 2.412; H 2.735 -0.514 3.940; H 0.321 -0.109 3.468; H 1.371 0.635 2.297; H 0.691 -3.004 2.024; H -0.638 -2.712 0.932; H -1.508 -3.448 3.096; H -0.666 -2.156 3.948; H -1.984 -1.755 2.854; C 3.239 -1.743 -0.562; C 2.964 -0.257 -0.400; N 1.659 0.144 -0.889; C 1.670 0.886 -2.134; C 2.269 0.138 -3.317; H 3.205 -2.038 -1.611; H 2.483 -2.318 -0.025; H 4.221 -2.005 -0.160; H 3.051 0.003 0.660; H 3.740 0.325 -0.912; H 2.215 1.833 -2.003; H 0.640 1.169 -2.380; H 1.749 -0.805 -3.493; H 3.323 -0.089 -3.150; H 2.201 0.745 -4.222; C -3.747 -0.639 -1.064; C -2.491 -1.121 -0.356; N -1.253 -0.879 -1.083; C -1.142 -1.486 -2.388; C -0.960 -2.996 -2.341; H -3.654 0.406 -1.363; H -4.604 -0.728 -0.395; H -3.962 -1.228 -1.957; H -2.600 -2.188 -0.117; H -2.428 -0.610 0.617; H -0.286 -1.040 -2.897; H -2.020 -1.240 -2.998; H -0.871 -3.404 -3.350; H -1.805 -3.489 -1.859; H -0.055 -3.251 -1.786; C -1.625 2.682 -1.702; C -1.789 2.494 -0.207; N -0.648 1.878 0.474; C 0.437 2.833 0.730; C 0.183 3.774 1.897; H -0.737 3.270 -1.945; H -1.551 1.717 -2.207; H -2.489 3.210 -2.113; H -2.663 1.872 -0.001; H -2.003 3.462 0.262; H 0.636 3.412 -0.179; H 1.358 2.274 0.922; H -0.703 4.390 1.737; H 0.032 3.217 2.822; H 1.035 4.446 2.022; S -2.202 1.161 2.889; H -1.273 1.558 1.645; H -3.005 2.227 2.762"}}, "rates": {"method": "Transition-state theory for this one path, with no tunnelling or recrossing, for a free precursor molecule in 100 Pa of the co-reactant. It's capped where the step or its reverse would outrun the collisions of hard spheres 5 Å across. Where the two bind by over about 90 kJ/mol, most of the precursor can be held as their complex, and reacts more slowly than this. It's the forward rate alone, in the high-pressure limit, so a small molecule at a reactor's pressure can be far slower, and a surface far faster. The rates aren't checked against measurements, and an error of 10 kJ/mol changes one 8-fold at 300 °C. The methods share their entropies, whose error can be tenfold too, and isn't in the spread.", "200 °C": {"log10_of_the_rate_per_s": {"ωB97M-V": 0.4, "PBE0-D3(BJ)": 2.1, "r²SCAN-D4": 2.4, "ωB97M(2)": 0.7}, "spread_across_methods_in_powers_of_ten": 2.0, "in_ωB97M-V": {"set_by": "the saddle", "ΔH_kJ_per_mol": 7, "log10_of_the_prefactor_of_exp(−ΔH/RT)_per_s": 1.2}}, "300 °C": {"log10_of_the_rate_per_s": {"ωB97M-V": 0.7, "PBE0-D3(BJ)": 2.1, "r²SCAN-D4": 2.3, "ωB97M(2)": 0.9}, "spread_across_methods_in_powers_of_ten": 1.6, "in_ωB97M-V": {"set_by": "the saddle", "ΔH_kJ_per_mol": 7, "log10_of_the_prefactor_of_exp(−ΔH/RT)_per_s": 1.3}}, "400 °C": {"log10_of_the_rate_per_s": {"ωB97M-V": 0.9, "PBE0-D3(BJ)": 2.0, "r²SCAN-D4": 2.2, "ωB97M(2)": 1.0}, "spread_across_methods_in_powers_of_ten": 1.4, "in_ωB97M-V": {"set_by": "the saddle", "ΔH_kJ_per_mol": 8, "log10_of_the_prefactor_of_exp(−ΔH/RT)_per_s": 1.5}}}, "species": [{"species": "Ti(NEt2)4", "name": "tetrakis(diethylamido)titanium", "formula": "C16H40N4Ti", "spin": "singlet", "starts_relaxed": {"by the learned potential": 104, "by DFT, until clearly higher": 2}, "in_PBE0-D3(BJ)": {"bonds_to_the_centre": [{"ligand": "NEt2", "count": 2, "distances_Å": {"Ti–N": 1.918}, "bond_order": 0.95, "relaxed_force_constant_N_per_m": 285, "ligand's_intrinsic_charge_e": -0.34}, {"ligand": "NEt2", "count": 2, "distances_Å": {"Ti–N": 1.902}, "bond_order": 0.95, "relaxed_force_constant_N_per_m": 295, "ligand's_intrinsic_charge_e": -0.32}], "angles_degrees": {"N–Ti–N": [107, 108, 109, 112]}, "centre's_charge_e": {"intrinsic": 1.32, "Bader": 2.12}, "dipole_moment_D": 0.37, "highest_filled_level_eV": -5.61, "orbital_gap_eV": 5.08, "zero_point_energy_kJ_per_mol": 1457.2, "entropy_at_298_K_J_per_mol_K": 799, "strongest_harmonic_infrared_bands_[cm⁻¹,km/mol]": [[905, 214], [1038, 190], [1225, 176], [3046, 206], [3122, 323]], "atoms_Å": "Ti 0.000 0.000 0.000; C 2.257 0.825 2.154; C 1.518 -0.439 2.549; N 0.357 -0.738 1.734; C -0.447 -1.796 2.317; C -1.344 -1.332 3.457; H 2.619 0.772 1.126; H 1.613 1.701 2.236; H 3.118 0.973 2.809; H 2.218 -1.291 2.529; H 1.211 -0.339 3.599; H 0.211 -2.602 2.679; H -1.067 -2.243 1.537; H -1.913 -2.169 3.868; H -0.770 -0.889 4.272; H -2.053 -0.580 3.102; C 3.493 -1.555 -0.693; C 2.094 -1.367 -1.260; N 1.543 -0.033 -1.111; C 2.240 1.026 -1.799; C 2.138 0.950 -3.316; H 3.515 -1.311 0.370; H 4.226 -0.925 -1.201; H 3.812 -2.592 -0.813; H 2.085 -1.677 -2.315; H 1.420 -2.070 -0.751; H 3.300 1.050 -1.509; H 1.821 1.975 -1.460; H 1.092 0.961 -3.630; H 2.597 0.040 -3.708; H 2.645 1.800 -3.778; C -3.744 -0.296 -1.064; C -2.673 -0.984 -0.229; N -1.363 -1.038 -0.843; C -1.265 -1.848 -2.036; C -1.378 -3.345 -1.777; H -3.439 0.722 -1.310; H -4.685 -0.250 -0.512; H -3.937 -0.828 -1.997; H -3.017 -1.993 0.043; H -2.582 -0.449 0.723; H -0.304 -1.640 -2.509; H -2.027 -1.552 -2.771; H -1.262 -3.906 -2.707; H -2.348 -3.612 -1.352; H -0.605 -3.672 -1.079; C -0.343 3.837 -1.093; C -0.983 2.463 -0.958; N -0.657 1.768 0.272; C -1.049 2.433 1.493; C -2.547 2.670 1.629; H -0.740 4.536 -0.354; H 0.738 3.783 -0.950; H -0.540 4.255 -2.082; H -0.658 1.837 -1.799; H -2.070 2.568 -1.083; H -0.527 3.396 1.596; H -0.713 1.813 2.326; H -2.927 3.341 0.857; H -3.098 1.730 1.556; H -2.772 3.123 2.597"}}, {"species": "H2S", "name": "hydrogen sulfide", "formula": "H2S", "smiles": "S", "spin": "singlet"}, {"species": "Ti(NEt2)3(SH)", "name": "tris(diethylamido)(sulfanyl)titanium", "formula": "C12H31N3STi", "spin": "singlet", "starts_relaxed": {"by the learned potential": 64, "by DFT, until clearly higher": 2}, "in_PBE0-D3(BJ)": {"bonds_to_the_centre": [{"ligand": "NEt2", "count": 3, "distances_Å": {"Ti–N": 1.872}, "bond_order": 1.08, "relaxed_force_constant_N_per_m": 332, "ligand's_intrinsic_charge_e": -0.23}, {"ligand": "SH", "count": 1, "distances_Å": {"Ti–S": 2.369}, "bond_order": 0.8, "relaxed_force_constant_N_per_m": 153, "ligand's_intrinsic_charge_e": -0.47}], "angles_degrees": {"N–Ti–N": [108, 110], "N–Ti–S": [106, 112]}, "centre's_charge_e": {"intrinsic": 1.23, "Bader": 2.04}, "dipole_moment_D": 3.23, "highest_filled_level_eV": -6.12, "orbital_gap_eV": 5.4, "zero_point_energy_kJ_per_mol": 1117.6, "entropy_at_298_K_J_per_mol_K": 711, "strongest_harmonic_infrared_bands_[cm⁻¹,km/mol]": [[910, 143], [1038, 192], [1229, 154], [3049, 183], [3125, 228]], "atoms_Å": "Ti 0.000 0.000 0.000; C 3.240 1.341 -1.509; C 2.700 0.525 -0.347; N 1.504 1.082 0.264; C 1.673 2.315 0.998; C 2.387 2.130 2.329; H 2.483 1.434 -2.289; H 3.539 2.343 -1.197; H 4.117 0.854 -1.940; H 2.455 -0.478 -0.720; H 3.484 0.377 0.408; H 2.215 3.051 0.391; H 0.683 2.736 1.181; H 1.834 1.432 2.961; H 3.397 1.741 2.196; H 2.466 3.083 2.856; C -1.375 -3.301 1.789; C -0.853 -2.582 0.554; N 0.255 -1.679 0.806; C 1.424 -2.252 1.433; C 2.088 -3.352 0.618; H -2.276 -3.865 1.545; H -1.616 -2.594 2.585; H -0.640 -4.007 2.180; H -0.588 -3.324 -0.211; H -1.674 -1.995 0.118; H 1.168 -2.641 2.428; H 2.137 -1.443 1.603; H 2.348 -2.989 -0.379; H 1.436 -4.219 0.498; H 3.001 -3.691 1.111; C -1.742 1.254 3.213; C -2.244 0.549 1.961; N -1.468 0.871 0.786; C -1.841 2.107 0.117; C -3.122 2.004 -0.693; H -0.719 0.945 3.433; H -1.748 2.338 3.088; H -2.369 1.013 4.075; H -3.300 0.798 1.798; H -2.207 -0.530 2.122; H -1.026 2.398 -0.559; H -1.919 2.921 0.851; H -3.969 1.713 -0.069; H -3.362 2.963 -1.156; H -2.999 1.261 -1.483; S -0.245 -0.188 -2.349; H -1.020 -1.286 -2.302"}}, {"species": "HNEt2", "name": "diethylamine", "formula": "C4H11N", "smiles": "CCNCC", "spin": "singlet"}], "run_times": ["search over shapes, conformers and spins, with the learned potential OrbMol-v2, 4 runs (3 to 61 atoms): 17 to 3,073 s each on 4 vCPUs (AMD EPYC).", "PBE0-D3(BJ) relaxations and vibrations, in the DFT code, 2 runs (48 to 61 atoms): 910 to 1,151 s each on 32 vCPUs (AMD EPYC).", "single points in four functionals, with PBE0's charges and bond orders, in the DFT code, 3 runs (48 to 64 atoms): 335 to 654 s each on 32 vCPUs (AMD EPYC).", "PBE0-D3(BJ) relaxations and vibrations, in the DFT code, 2 runs (3 to 16 atoms): 8 to 40 s each on 4 vCPUs (AMD EPYC).", "single points in four functionals, with PBE0's charges and bond orders, in the DFT code, 2 runs (3 to 16 atoms): 10 to 66 s each on 4 vCPUs (AMD EPYC).", "search for the saddle point, with the learned potential OrbMol-v2 (64 atoms): 5,752 s on 4 vCPUs (AMD EPYC).", "PBE0-D3(BJ) saddle search and vibrations, in the DFT code (64 atoms): 1,052 s on 32 vCPUs (AMD EPYC)."]}